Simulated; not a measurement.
{"formula": "Li2Mo4O13", "space_group": "P-1", "property": "relaxed structure and formation energy", "method": {"name": "r²SCAN", "program": "dft", "known_error": "On oxides and halides in our tests, it missed measured formation enthalpies by 0.07 eV per atom and volumes by 1% on average. Its competing phases and elements may have used any of our builds. Put on one zero, their energies agreed within 0.13 meV per atom in nine of ten, but about one magnetic run in fifty ended in another state."}, "notes": ["A learned potential took the relaxation's first steps, and DFT finished it. No distortion of lower symmetry was looked for, except any that an order of spins or orbitals brings, so the crystal may be unstable against one.", "The hull is built from a list of measured and predicted phases of these elements, in the same method. Most of those were relaxed by a learned potential and then loosely by DFT, which in a few left the potential's cell as it was.", "In our tests the cohesive energies of 22 transition metals missed by 0.4 eV per atom on average, and a compound carries its elements' errors in proportion.", "A label such as Li1 counts that element's sites, in the structure's order.", "The formation energy is relative to bcc Li, bcc Mo and O₂ molecules.", "The gap in r²SCAN is typically 20 to 30% too narrow, by our tests."], "structure": {"cell": {"a": 8.239, "b": 8.572, "c": 11.46, "alpha": 96, "beta": 109.55, "gamma": 95.28}, "sites": [["Li", "2i", 0.1964, 0.4854, 0.0001], ["Li", "2i", 0.282, 0.1201, 0.625], ["Li", "2i", 0.3227, 0.9192, 0.3694], ["Mo", "2i", 0.0092, 0.4185, 0.6366], ["Mo", "2i", 0.0357, 0.2082, 0.3599], ["Mo", "2i", 0.1475, 0.8412, 0.0306], ["Mo", "2i", 0.3548, 0.7707, 0.6344], ["Mo", "2i", 0.3833, 0.5623, 0.3619], ["Mo", "2i", 0.4548, 0.1777, 0.9646], ["O", "1a", 0, 0, 0], ["O", "2i", -0.001, 0.328, 0.0046], ["O", "2i", 0.0459, 0.8249, 0.7999], ["O", "2i", 0.0902, 0.4333, 0.7934], ["O", "2i", 0.108, 0.271, 0.5786], ["O", "2i", 0.1242, 0.6008, 0.6], ["O", "2i", 0.1696, 0.4109, 0.3834], ["O", "2i", 0.1629, 0.8914, 0.6116], ["O", "2i", 0.1827, 0.0773, 0.4059], ["O", "2i", 0.2271, 0.8738, 0.1905], ["O", "2i", 0.221, 0.7006, 0.409], ["O", "2i", 0.2981, 0.5181, 0.2049], ["O", "2i", 0.3181, 0.7109, -0.0009], ["O", "2i", 0.35, 0.9971, 0.0067], ["O", "2i", 0.3519, 0.3291, 0.002], ["O", "2i", 0.3762, 0.1437, 0.8044], ["O", "2i", 0.4312, 0.7789, 0.7916], ["O", "2i", 0.464, 0.5917, 0.5853], ["O", "2i", 0.4724, 0.2702, 0.6133], ["O", "2i", 0.4742, 0.9222, 0.5994]], "relaxed_in": "r²SCAN", "before_relaxation": {"source": "a calculated one from the Materials Project", "space_group": "P-1", "cell": {"a": 8.4, "b": 8.735, "c": 11.732, "alpha": 95.88, "beta": 109.14, "gamma": 95.83}, "sites": [["Li", "2i", 0.2022, 0.4834, 0.0021], ["Li", "2i", 0.2775, 0.1228, 0.6274], ["Li", "2i", 0.3139, 0.9211, 0.3653], ["Mo", "2i", 0.0057, 0.419, 0.635], ["Mo", "2i", 0.0314, 0.2102, 0.3603], ["Mo", "2i", 0.1456, 0.8418, 0.0293], ["Mo", "2i", 0.3566, 0.7695, 0.6332], ["Mo", "2i", 0.3855, 0.5624, 0.364], ["Mo", "2i", 0.4581, 0.1761, 0.9642], ["O", "1a", 0, 0, 0], ["O", "2i", 0.0031, 0.3268, 0.0054], ["O", "2i", 0.0466, 0.8231, 0.7984], ["O", "2i", 0.0887, 0.4318, 0.7905], ["O", "2i", 0.1027, 0.2708, 0.577], ["O", "2i", 0.1244, 0.6015, 0.5992], ["O", "2i", 0.1684, 0.413, 0.3835], ["O", "2i", 0.1684, 0.8922, 0.6131], ["O", "2i", 0.1763, 0.0789, 0.4045], ["O", "2i", 0.2214, 0.8736, 0.188], ["O", "2i", 0.2244, 0.702, 0.4084], ["O", "2i", 0.3035, 0.5162, 0.208], ["O", "2i", 0.3155, 0.7102, 0.0011], ["O", "2i", 0.3504, 0.9951, 0.0062], ["O", "2i", 0.3569, 0.3275, 0.0021], ["O", "2i", 0.3775, 0.1437, 0.8055], ["O", "2i", 0.4324, 0.7757, 0.789], ["O", "2i", 0.4637, 0.5915, 0.5834], ["O", "2i", 0.4676, 0.2717, 0.6133], ["O", "2i", 0.4798, 0.9218, 0.6013]]}}, "values": {"formation_energy_eV_per_atom": -2.154, "energy_above_hull_meV_per_atom": 9, "cohesive_energy_eV_per_atom": 5.45, "band_gap_eV": 2.53, "gap_is_direct": false, "least_direct_gap_eV": 2.55, "density_g_per_cm3": 4.01, "volume_Å3_per_atom": 13.18, "magnetic_order": "none", "dimensions_of_bonding": 3, "is_polar": false, "nearest_neighbours_Å": {"Mo–O": 1.68, "Li–O": 1.92}, "neighbours": {"Li1": "6 O at 1.93 to 2.36 Å [LiO₆ octahedron, uneven bonds, angles 71 to 110°]", "Li2 and Li3": "6 O (4 at 1.92 to 2.14 and 2 at 2.34 to 2.51 Å) [LiO₆ octahedron, uneven bonds, angles 69 to 112°]", "Mo1 and Mo3": "6 O (5 at 1.68 to 2.15 and 1 at 2.48 to 2.54 Å) [MoO₆ octahedron, uneven bonds, angles 72 to 107°]", "Mo2": "6 O (4 at 1.71 to 1.92 and 2 at 2.30 to 2.36 Å) [MoO₆ octahedron, uneven bonds, angles 71 to 107°]", "Mo4": "6 O (2 at 1.69 to 1.72 and 4 at 1.93 to 2.43 Å, the nearest two 107° apart) [MoO₆ octahedron, uneven bonds, angles 73 to 107°]", "Mo5": "6 O at 1.68 to 2.40 Å [MoO₆ octahedron, uneven bonds, angles 71 to 105°]", "Mo6": "5 O (4 at 1.71 to 1.91 and 1 at 2.27 Å) [distorted MoO₅ square pyramid; 1 more O at 2.61 Å]", "O1": "2 Mo at 1.89 Å (180° apart)", "O2, O9 and O19": "1 Mo at 1.71 to 1.72 Å and 2 Li (1 at 1.96 to 2.03 and 1 at 2.34 to 2.42 Å)", "O3": "2 Mo at 1.71 and 2.48 Å (173° apart)", "O4 and O12": "1 Mo at 1.68 Å and 1 Li at 2.19 to 2.21 Å", "O5": "2 Mo at 1.75 and 2.36 Å and 1 Li at 2.00 Å", "O6": "4 Mo (1 at 1.91 and 3 at 2.18 to 2.54 Å)", "O7 and O14": "3 Mo (1 at 1.89 to 1.91 and 2 at 2.15 to 2.27 Å)", "O8 and O13": "2 Mo at 1.91 to 1.97 Å and 1 Li at 2.08 to 2.10 Å", "O10, O15 and O16": "1 Mo at 1.71 Å and 1 Li at 1.92 to 1.93 Å", "O11": "3 Mo (1 at 1.94, 1 at 2.03 and 1 at 2.43 Å) and 1 Li at 2.14 Å", "O17": "1 Mo at 1.69 Å", "O18": "3 Mo (1 at 1.91, 1 at 1.97 and 1 at 2.40 Å, the nearest two 147° apart)", "O20": "1 Mo at 1.72 Å and 3 Li (1 at 1.96, 1 at 2.48 and 1 at 2.51 Å)"}, "shortest_distances_of_other_pairs_Å": {"Li–Mo": 3.11, "Mo–Mo": 3.25, "Li–Li": 3.27}, "lowest_mixture_of_other_formulas": [{"formula": "MoO3", "space_group": "P2_1/c", "share_of_atoms": 0.632, "formation_energy_eV_per_atom": -2.069, "structure_is_from": "the Materials Project"}, {"formula": "Li2MoO4", "space_group": "R-3", "share_of_atoms": 0.368, "formation_energy_eV_per_atom": -2.323, "structure_is_from": "the Materials Project"}], "energy_above_that_mixture_meV_per_atom": 9}, "measured": ["Measured on Li2Mo4O13 (P21): volume 13.11 Å³/atom (153 K, diffraction)."], "notes_on_the_results": {"notes": ["Through its 6 O, Li1 shares edges with 1 Li and 1 Mo, and corners with 5 Mo. Through its 6 O, Li2 shares edges with 2 Li and 2 Mo, and corners with 4 Mo. Through its 6 O, Li3 shares edges with 3 Li and 2 Mo, and corners with 4 Mo. Through its 5 to 6 O, each Mo shares edges with 0 to 2 Li and 1 to 5 Mo, and corners with 1 to 3 Li and 1 to 3 Mo (Mo–O–Mo 147 to 180°).", "The MoO₃ in the mixture lies 28 meV per atom below a measured form, which is in space group Pnma (COD 9014987).", "Another structure of this formula, in space group P2_1, is level with the crystal, and has nearly the same volume.", "No moments survive from a start with parallel spins.", "The band gap is indirect, from the zone-boundary point k = (0, 0, 0.5) to a point near k = (−0.2, 0.08, 0.25). At their nearest, the two edges' k-points lie 0.25 Å⁻¹ apart. The least direct gap lies at Γ. Here k is in the reciprocal axes of the conventional cell."]}, "run_times": {"relaxation_and_ground_state": ["The learned potential PET-MAD, first guess at the structure, which DFT may not use (57 atoms): 24 s on 4 vCPUs (Intel Xeon).", "r²SCAN single point, 2 runs (57 atoms): 21 s (12 k-points, spin-polarised) and 37 s (72 k-points) on 16 vCPUs (AMD EPYC).", "r²SCAN relaxation (57 atoms, 12 k-points, 8 steps): 25 s on 16 vCPUs (AMD EPYC).", "r²SCAN single point with band energies, 2 runs (57 atoms, 12 k-points): 29 s (bands at 44 k-points) and 45 s (bands at 70 k-points) on 16 vCPUs (AMD EPYC).", "Together these used 43 vCPU-minutes."]}}